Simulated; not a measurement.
{"formula": "CaGa2Br8", "space_group": "C2/m", "property": "effective masses", "method": {"name": "r²SCAN+rVV10 without spin–orbit coupling or phonons, as the bare bands' conductivity masses, averaged over each edge's carriers at 300 K", "program": "The DFT code and BoltzTraP2 26.3.1", "known_error": "We have no test on bands as narrow as its holes', whose masses depend strongly on the functional, and whose real carriers often hop as small polarons, while in our tests the electrons' masses of 12 semiconductors were 8% off HSE06's."}, "notes": ["A carrier's mass is the harmonic mean over directions.", "The distance to the next band is the least at one k-point, among the states within 0.1 eV of the edge.", "The remaining notes are on the crystal's structure and ground state.", "The gap of a halide in r²SCAN+rVV10 is typically 25 to 35% too narrow, by our tests."], "caution": "The crystal's structure or ground state is in some doubt; see the notes after the results.", "structure": {"cell": {"a": 13.713, "b": 8.114, "c": 6.52, "beta": 95.29}, "sites": [["Ca", "2a", 0, 0, 0], ["Ga", "4i", 0.1838, 0, 0.6309], ["Br", "4i", 0.1805, 0, 0.269], ["Br", "4i", 0.3445, 0, 0.762], ["Br", "8j", 0.0949, 0.2288, 0.7417]], "relaxed_in": "r²SCAN+rVV10", "starting_structure": "a calculated one from the Open Quantum Materials Database"}, "values": {"electron_mass_mₑ": 0.53, "electron_masses_by_direction_mₑ": {"at 3° from the normal to the bc plane": 0.39, "along b": 0.56, "at 3° from c": 0.75}, "electron_density_of_states_mass_mₑ": 0.52, "effective_density_of_conduction_states_at_300_K_per_cm3": 9.4e+18, "conduction_bottom_at": "Γ", "distance_to_the_next_conduction_band_eV": 0.61, "hole_mass_mₑ": 3.9, "hole_masses_by_direction_mₑ": {"along b": 1.8, "normal to the bc plane": 8.1, "along c": 12}, "hole_density_of_states_mass_mₑ": 6.2, "effective_density_of_valence_states_at_300_K_per_cm3": 3.8e+20, "valence_top_at": "Γ", "distance_to_the_next_valence_band_eV": 0.01}, "ground_state": {"method": "r²SCAN+rVV10", "program": "dft", "energy_above_hull_meV_per_atom": 6, "magnetic_order": "none"}, "notes_on_the_results": {"notes": ["The remaining notes are on the crystal's structure and ground state.", "The crystal's relaxation moved far from the starting structure.", "The crystal lies 6 meV per atom above another structure of this formula, one built by analogy with a form of CuGa₂Cl₈, in space group P2_1/c."]}, "run_times": {"this_property": ["r²SCAN+rVV10 single point with band energies, 6 runs (11 atoms, 30 k-points): from 8 s (bands at 48 k-points) to 19 s (bands at 320 k-points) on 16 vCPUs (Intel Xeon), summing to 84 s.", "r²SCAN+rVV10 single point with band energies (11 atoms, 30 k-points, bands at 1 k-point): 15 s on 4 vCPUs (Intel Xeon).", "BoltzTraP2, band interpolation and Boltzmann transport (11 atoms, 7 bands, 591 irreducible k-points): 22 s on 4 vCPUs (Intel Xeon).", "Together these used 25 vCPU-minutes."]}}